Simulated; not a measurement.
{"formula": "Cu2GaAlTe4", "space_group": "I-4", "property": "point defect", "of": {"defect": "Mg on Al's site"}, "method": {"name": "r²SCAN+rVV10 supercell at one k-point, searched from several starting structures in PBEsol, corrected for its size, and set against HSE06's band edges", "program": "VASP 6.6.1, with our DFT code for the band edges and the permittivity, and pydefect 0.10.1 for the correction", "known_error": "Twenty-four acceptors' levels were 0.26 eV from measured ones on average, and mostly too deep; formation energies were 0.5 eV off for Schottky and Frenkel pairs, nearly all in halides, and a like calculation of neutral oxygen vacancies was 0.8 eV off."}, "notes": ["Charges from +1 to −1 were calculated, in a supercell of 48 atoms whose images lie 11.2 Å apart. There, at one mean-value k-point, away from Γ, VASP relaxed six defect structures with PBEsol, and then, with r²SCAN+rVV10, the best at each charge that the defect held. A relaxation stops, often at its first step in the second functional, once it is predicted to gain under 4 meV more in the first or 8 meV in the second, and that gain is counted. One that runs out of steps may have up to 50 meV left. The size correction (after Kumagai and Oba) uses a static permittivity of 11.4 to 12.0 by axis.", "Only the nearest neighbours are listed, so longer bonds may be left out.", "The remaining notes are on the crystal's structure and ground state.", "r²SCAN+rVV10 puts Cu's and Ag's filled d levels too high, so such a compound's gap is typically 0.6 to 1.1 eV too narrow, and can close.", "With spin–orbit coupling a gap in r²SCAN+rVV10 is usually too narrow, so it needn't be nearer the real one than the gap without."], "structure": {"cell": {"a": 6.009, "c": 11.95}, "sites": [["Cu", "2a", 0, 0, 0], ["Cu", "2c", 0, 0.5, 0.25], ["Ga", "2b", 0, 0, 0.5], ["Al", "2d", 0, 0.5, 0.75], ["Te", "8g", 0.2395, 0.2497, 0.1253]], "relaxed_in": "r²SCAN+rVV10", "starting_structure": "a calculated one from the Open Quantum Materials Database"}, "values": {"host_band_gap_eV": 1.59, "stable_charges": [0, -1], "transition_levels": [{"charges": "0/-1", "above_valence_band_eV": 0.04, "below_conduction_band_eV": 1.55, "kind": "shallow acceptor"}], "formation_energy_with_fermi_level_at_valence_band_top_eV": {"0": 0.74, "-1": 0.78}, "formation_energy_with_fermi_level_in_mid_gap_eV": -0.01, "growth_for_these_energies": {"favours_the_defect": "most", "chemical_potentials_from_elements_at_0_K_eV": {"Mg": -1.96, "Al": -1.33}, "in_equilibrium_with": ["solid MgTe from the Materials Project", "solid Cu₂GaTe₃ from Alexandria"]}}, "ground_state": {"method": "r²SCAN+rVV10", "program": "our DFT code", "energy_above_hull_meV_per_atom": 1, "magnetic_order": "none"}, "notes_on_the_results": {"notes": ["Aligned by the mean electrostatic potential, HSE06's valence-band top lies 0.43 eV below r²SCAN+rVV10's, and its conduction-band bottom 0.18 eV above r²SCAN+rVV10's, whose gap is 0.98 eV with the supercell's settings. These values leave out spin–orbit coupling, which narrows the ground state's gap by 0.16 eV. Unless it is said below, a deep level stays put while those edges move, so its depth changes by that edge's shift.", "The level (0/−1) is shallow: no deeper state of its hole was found by a search that began in PBEsol, and a hydrogen-like model with a calculated band mass of 0.38 free-electron masses binds it by roughly 0.038 eV.", "At a charge of −1, it has 4 Te at 2.72 Å, where Al had 4 Te at 2.63 Å.", "With the Fermi level less than 0.80 eV below the conduction-band bottom its energy is below zero, so it would form until it had pushed the Fermi level back."]}, "run_times": {"this_property": ["Our DFT code, r²SCAN single point, 2 runs (8 atoms): 13 s (4×4×4 k-mesh) and 22 s (200 k-points) on 4 vCPUs.", "Our DFT code, r²SCAN single point with band energies, 3 runs (8 atoms): from 12 s (5×5×5 k-mesh, bands at 4 k-points) to 27 s (4×4×4 k-mesh, bands at 62 k-points) on 4 vCPUs (AMD EPYC), summing to 55 s.", "Our DFT code, HSE06 single point with band energies (8 atoms, 75 k-points, bands at 4 k-points): 96 s on 16 vCPUs (AMD EPYC).", "Our DFT code, r²SCAN DFPT Γ-point phonons, permittivity and Born charges with their ground state (8 atoms, 5×5×5 k-mesh, 8×8×8 k-mesh for the density and further k-points of its own for the field's response): 89 s on 16 vCPUs (AMD EPYC).", "pydefect, finite-size charge corrections, 5 runs: 2 s each on 4 vCPUs (Intel Xeon), summing to 10 s.", "Its runs, timed or not, include those on the perfect crystal, and any on an element, but not those behind its hull of competing phases."]}}